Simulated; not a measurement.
{"formula": "CsCd(SCN)3", "space_group": "P2_1/c", "property": "relaxed structure and formation energy", "method": {"name": "r²SCAN", "program": "dft", "known_error": "On compounds other than oxides and halides in our tests, it missed measured formation enthalpies by 0.06 eV per atom and volumes by 1.6% on average. Its competing phases and elements may have used any of our builds. Put on one zero, their energies agreed within 0.13 meV per atom in nine of ten, but about one magnetic run in fifty ended in another state."}, "notes": ["A learned potential took the relaxation's first steps, and DFT finished it. No distortion of lower symmetry was looked for, except any that an order of spins or orbitals brings, so the crystal may be unstable against one.", "The hull is built from a list of measured and predicted phases of these elements, in the same method. Most of those were relaxed by a learned potential and then loosely by DFT, which in a few left the potential's cell as it was.", "A label such as Cd1 counts that element's sites, in the structure's order.", "Our list of phases has no other structure of this formula, so none was compared.", "The gap in r²SCAN is typically 20 to 30% too narrow, by our tests."], "structure": {"cell": {"a": 10.97, "b": 7.188, "c": 16.677, "beta": 131.17}, "sites": [["Cs", "4e", 0.1765, 0.0223, 0.6916], ["Cd", "2a", 0, 0, 0], ["Cd", "2d", 0.5, 0, 0.5], ["C", "4e", 0.1479, 0.5398, 0.7487], ["C", "4e", 0.2471, 0.221, 0.0015], ["C", "4e", 0.3225, 0.7201, 0.0908], ["N", "4e", 0.1174, 0.0334, 0.1745], ["N", "4e", 0.15, 0.2466, 0.5092], ["N", "4e", 0.1943, 0.7142, 0.546], ["S", "4e", 0.1905, 0.644, 0.8514], ["S", "4e", 0.3796, 0.1656, 0.9903], ["S", "4e", 0.5, 0.1225, 0.3415]], "relaxed_in": "r²SCAN", "before_relaxation": {"source": "a measured one from the Crystallography Open Database", "space_group": "P2_1/c", "cell": {"a": 10.811, "b": 7.224, "c": 16.391, "beta": 130.9}, "sites": [["Cs", "4e", 0.1933, 0.0176, 0.7055], ["Cd", "2a", 0, 0, 0], ["Cd", "2d", 0.5, 0, 0.5], ["C", "4e", 0.1415, 0.5366, 0.7496], ["C", "4e", 0.2526, 0.2258, 0.0082], ["C", "4e", 0.3297, 0.7258, 0.0985], ["N", "4e", 0.1044, 0.0368, 0.1731], ["N", "4e", 0.1529, 0.2409, 0.5136], ["N", "4e", 0.2016, 0.7027, 0.551], ["S", "4e", 0.1868, 0.6383, 0.8558], ["S", "4e", 0.3896, 0.1688, 0.9983], ["S", "4e", 0.4946, 0.1159, 0.3352]]}}, "values": {"formation_energy_eV_per_atom": -0.187, "energy_above_hull_meV_per_atom": 199, "cohesive_energy_eV_per_atom": 4.53, "band_gap_eV": 3.51, "gap_is_direct": true, "least_direct_gap_eV": 3.51, "density_g_per_cm3": 2.81, "volume_Å3_per_atom": 22.5, "magnetic_order": "none", "dimensions_of_bonding": 3, "is_polar": false, "nearest_neighbours_Å": {"C–N": 1.17, "C–S": 1.63, "Cd–N": 2.29, "Cd–S": 2.7, "Cs–N": 3.23}, "neighbours": {"Cs": "6 N at 3.23 to 4.03 Å, 3 C (1 at 3.46, 1 at 3.66 and 1 at 3.90 Å) and 5 S at 3.70 to 4.07 Å [2 more C at 4.12 to 4.16 Å]", "Cd1": "6 N (2 at 2.29, 2 at 2.31 and 2 at 2.39 Å) [CdN₆ octahedron]", "Cd2": "6 S (2 at 2.70, 2 at 2.77 and 2 at 2.79 Å) [CdS₆ octahedron]", "C1 and C3": "1 N at 1.17 Å, 1 S at 1.63 Å (N–C–S 176 to 179°) and 1 Cs at 3.46 to 3.66 Å", "C2": "1 N at 1.18 Å and 1 S at 1.63 Å (N–C–S 177°)", "N1": "1 C at 1.17 Å, 1 Cd at 2.29 Å (C–N–Cd 146°) and 1 Cs at 3.23 Å", "N2": "1 C at 1.18 Å, 1 Cd at 2.39 Å (C–N–Cd 118°) and 2 Cs at 3.28 and 3.46 Å", "N3": "1 C at 1.17 Å, 1 Cd at 2.31 Å (C–N–Cd 159°) and 2 Cs at 3.39 and 3.82 Å", "S1": "1 C at 1.63 Å, 1 Cd at 2.77 Å (C–S–Cd 96°) and 2 Cs at 3.70 and 3.74 Å", "S2 and S3": "1 C at 1.63 Å, 1 Cd at 2.70 to 2.79 Å (C–S–Cd 102 to 103°) and 1 Cs at 3.70 to 4.03 Å"}, "lowest_mixture_of_other_formulas": [{"formula": "N2", "space_group": "Pa-3", "share_of_atoms": 0.273, "formation_energy_eV_per_atom": -0.016, "structure_is_from": "the Materials Project"}, {"formula": "C", "share_of_atoms": 0.273}, {"formula": "Cs2S5", "space_group": "P2_12_12_1", "share_of_atoms": 0.239, "formation_energy_eV_per_atom": -0.757, "structure_is_from": "the Materials Project"}, {"formula": "CdS", "space_group": "P6_3mc", "share_of_atoms": 0.114, "formation_energy_eV_per_atom": -0.81, "structure_is_from": "the Materials Project"}, {"formula": "Cs2Cd3S4", "space_group": "Ibam", "share_of_atoms": 0.102, "formation_energy_eV_per_atom": -1.065, "structure_is_by_analogy": true}], "energy_above_that_mixture_meV_per_atom": 199}, "measured": ["Measured at an unlisted temperature: a = 10.811 Å, b = 7.224 Å, c = 16.391 Å and β = 130.90° (Thiele and Messer, Zeitschrift für anorganische und allgemeine Chemie 464, 255, 1980; COD 1528124). The relaxed volume is 2.3% larger. In the measured cell, the relaxed fractional coordinates put every atom within 0.18 Å of its measured place. One Cs atom's 6 nearest N in the measured crystal lie at a mean of 3.63 Å, and in the relaxed one the same atoms lie at a mean of 3.54 Å. Either the calculation or the measurement may be at fault, since published coordinates are often much less sure than the cell.", "Measured: volume 21.99 Å³/atom (diffraction)."], "notes_on_the_results": {"notes": ["The formation energy is relative to bcc Cs, hcp Cd, graphite, N₂ molecules and orthorhombic S₈.", "The relaxed crystal is itself among the listed phases, and the Materials Project or the COD lists a sample in its space group.", "No moments survive from a start with parallel spins.", "The band gap is direct, at Γ. The valence bands are as high at the zone-boundary point k = (0.5, 0.5, −0.5), to within 0.01 eV. Here k is in the reciprocal axes of the conventional cell."]}, "run_times": {"relaxation_and_ground_state": ["The learned potential PET-MAD, first guess at the structure, which DFT may not use (44 atoms): 24 s on 4 vCPUs (AMD EPYC).", "r²SCAN single point, 2 runs (44 atoms): 12 s (12 k-points, spin-polarised) and 14 s (48 k-points) on 16 vCPUs (AMD EPYC).", "r²SCAN relaxation (44 atoms, 12 k-points, 8 steps): 30 s on 16 vCPUs (Intel Xeon).", "r²SCAN single point with band energies, 3 runs (44 atoms, 12 k-points): from 13 s (bands at 17 k-points) to 30 s (bands at 51 k-points) on 16 vCPUs, summing to 67 s.", "Together these used 34 vCPU-minutes."]}}